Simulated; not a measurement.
{"formula": "BaCa2MgSi2O8", "space_group": "P-3", "property": "point defect", "of": {"defect": "N on O's site", "site": ["O", "6g", 0.1163, 0.3544, 0.6752]}, "method": {"name": "HSE06 supercell at one k-point, with the atoms held where r²SCAN left them after a search in PBEsol, and corrected for its size", "program": "VASP 6.6.1, with our DFT code for the band gap and the permittivities, and pydefect 0.10.1 for the correction", "known_error": "Only two deep acceptors' levels were checked, which were 0.06 and 0.13 eV deeper than measured."}, "notes": ["Charges from +1 to −1 were calculated, in a supercell of 112 atoms whose images lie 10.9 Å apart. There, at one mean-value k-point, away from Γ, VASP relaxed twelve defect structures with PBEsol, and then, with r²SCAN, the best at each charge that the defect held. A relaxation stops, often at its first step in the second functional, once it is predicted to gain under 4 meV more in the first or 8 meV in the second, and that gain is counted. One that runs out of steps may have up to 50 meV left. The size correction (after Kumagai and Oba) uses a static permittivity of 10.2 to 13.8 by axis. Of two sites it is on the one that is lowest at a charge of −1, by 0.33 eV in PBEsol. Its other charges were started only there, and on another site its levels may differ.", "Each charge's spin was chosen at a k-point that splits degenerate levels, and in PBEsol unless another came close there, so a higher one may be the true one. Only the nearest neighbours are listed, so longer bonds may be left out.", "The remaining notes are on the crystal's structure and ground state.", "The gap in r²SCAN is typically 20 to 30% too narrow, by our tests."], "caution": "Some of these results are doubtful; see the notes after them.", "structure": {"cell": {"a": 5.425, "c": 6.8}, "sites": [["Ba", "1a", 0, 0, 0], ["Ca", "2d", "1/3", "2/3", 0.3407], ["Mg", "1b", 0, 0, 0.5], ["Si", "2d", "1/3", "2/3", 0.7727], ["O", "2d", "1/3", "2/3", 0.0085], ["O", "6g", 0.1163, 0.3544, 0.6752]], "relaxed_in": "r²SCAN", "starting_structure": "a measured one from the Crystallography Open Database"}, "values": {"host_band_gap_eV": 6.93, "stable_charges": [1, 0, -1], "transition_levels": [{"charges": "+1/0", "above_valence_band_eV": 1.23, "below_conduction_band_eV": 5.7}, {"charges": "0/-1", "above_valence_band_eV": 2.5, "below_conduction_band_eV": 4.43}]}, "ground_state": {"method": "r²SCAN", "program": "our DFT code", "energy_above_hull_meV_per_atom": 0, "magnetic_order": "none"}, "notes_on_the_results": {"notes": ["VASP then ran HSE06 on three of the defect's structures and on the perfect cell, with the atoms held. Those are the states that were stable in r²SCAN or might become so, and the hybrid hasn't tested any other charge. The valence-band top is the perfect cell's highest level, moved by r²SCAN's step from its k-point to the true top, and the gap of 6.9 eV is HSE06's by our DFT code.", "As the Fermi level rises through the gap, the defect's charge goes from +1 to 0, then −1. (+1/0) lies 1.23 eV above the valence-band top and 5.70 eV below the conduction-band bottom. (0/−1) lies 2.50 eV above the valence-band top and 4.43 eV below the conduction-band bottom.", "Counting from the valence-band top, the study from r²SCAN's energies, in the same gap, has (+1/0) at 1.35 eV; (0/−1) at 2.59 eV.", "At a charge of −1, it has 1 Si at 1.66 Å, 1 Mg at 2.03 Å and 1 Ca at 2.41 Å, where O had 1 Si at 1.64 Å, 1 Mg at 2.07 Å and 1 Ca at 2.39 Å. At a charge of 0, with one unpaired electron and 77% of the atoms' spin on one N, it has 1 Si at 1.72 Å, 1 Mg at 2.10 Å and 1 Ca at 2.53 Å, where O had 1 Si at 1.64 Å, 1 Mg at 2.07 Å and 1 Ca at 2.39 Å. At a charge of +1, with two unpaired electrons and 74% of the atoms' spin on one N, it has 1 Si at 1.77 Å, 1 Mg at 2.19 Å and 1 Ca at 2.64 Å, where O had 1 Si at 1.64 Å, 1 Mg at 2.07 Å and 1 Ca at 2.39 Å.", "HSE06 often makes so wide a gap too narrow, by a few tenths of an eV or, in the widest, by over 2 eV, so levels may lie further from one edge or both than is given, and one just inside the true gap may be missed.", "The remaining notes are on the crystal's structure and ground state.", "Learned potentials relaxed some other structures of this formula and put them higher, and DFT didn't calculate them, so one may still be lower."]}, "run_times": {"this_property": ["Our DFT code, r²SCAN single point (14 atoms, 72 k-points): 8 s on 4 vCPUs (AMD EPYC).", "Our DFT code, HSE06 single point with band energies (14 atoms, 36 k-points, bands at 1 k-point): 34 s on 16 vCPUs (AMD EPYC).", "Our DFT code, r²SCAN single point with band energies (14 atoms, 135 k-points, bands at 4 k-points): 8 s on 4 vCPUs (AMD EPYC).", "Our DFT code, r²SCAN DFPT Γ-point phonons, permittivity and Born charges with their ground state (14 atoms, 72 k-points, further k-points of its own for the field's response): 18 s on 16 vCPUs (AMD EPYC).", "pydefect, finite-size charge corrections, 13 runs: 2 to 3 s each on 4 vCPUs, summing to 29 s.", "Its runs, timed or not, include those on the perfect crystal, and the semilocal search for the defect's structures."]}}